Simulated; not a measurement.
{"material": "amorphous As₁₀Se₆₀Te₃₀", "nominal_atomic_percent": {"As": 10.0, "Se": 60.0, "Te": 30.0}, "how_its_cells_were_made": "A learned potential (a NEP) cooled 6 melts of about 100 atoms (starting temperature 1200 K) at 0.7 K/ps, under 0.3 GPa, and another, PET-MAD, annealed them. VASP, in r²SCAN+rVV10 without spin, then relaxed each glass's atoms and volume at 0 K. The melts were cooled under a load, which was chosen to bring six trial glasses near their measured densities. So fast a quench leaves more disorder than a real glass has, and the composition may really crystallise or unmix.", "cell": "Number 5 of 6. One cell's values scatter about the glass's.", "atoms_in_the_cell": {"As": 10, "Se": 60, "Te": 30}, "structure": {"method": "A learned potential's quench, last relaxed in r²SCAN+rVV10 by our DFT code.", "cubic_cell_side_angstrom": 14.795, "positions_angstrom": {"As": [[2.7, 12.72, 11.81], [2.04, 5.2, 10.27], [8.98, 4.48, 10.86], [6.54, 0.42, 6.44], [7.86, 11.85, 12.47], [6.05, 14.17, 9.87], [1.65, 4.68, 4.07], [1.71, 7.22, 14.11], [4.87, 6.56, 8.22], [10.84, 10.84, 9.74]], "Se": [[7.96, 12.18, 1.98], [11.63, 13.28, 1.3], [10.99, 3.09, 2.25], [10.99, 3.78, 9.59], [11.14, 9.64, 14.54], [4.41, 6.3, 1.94], [2.48, 13.41, 9.51], [2.0, 3.27, 12.57], [1.3, 13.68, 1.72], [5.41, 2.19, 7.59], [0.46, 13.59, 12.43], [6.59, 7.69, 13.54], [1.61, 10.91, 6.55], [7.83, 14.22, 8.21], [8.83, 0.61, 0.65], [11.59, 13.72, 12.13], [7.06, 13.8, 3.45], [9.03, 9.22, 4.6], [8.15, 8.08, 8.06], [3.82, 14.79, 12.35], [14.39, 7.76, 12.94], [7.66, 14.09, 11.69], [13.29, 11.57, 9.34], [10.13, 3.85, 13.05], [3.28, 2.63, 1.43], [10.37, 10.81, 7.31], [7.52, 2.6, 10.55], [10.64, 5.18, 7.66], [2.94, 9.29, 13.77], [3.47, 13.87, 2.56], [13.26, 9.99, 4.7], [4.61, 7.46, 10.51], [14.27, 5.55, 4.29], [1.23, 2.22, 3.75], [5.78, 11.63, 13.65], [8.99, 5.04, 4.44], [7.35, 10.76, 10.38], [12.65, 14.7, 2.91], [13.6, 2.21, 12.17], [14.54, 4.96, 9.82], [4.83, 13.43, 6.27], [8.6, 0.77, 2.97], [2.09, 10.89, 0.42], [11.22, 8.61, 10.07], [12.51, 0.67, 8.96], [2.3, 7.57, 10.77], [10.73, 13.01, 6.81], [13.38, 5.19, 14.69], [5.39, 5.46, 5.35], [5.34, 11.86, 9.85], [14.77, 2.97, 7.31], [1.91, 4.97, 1.64], [2.99, 5.09, 8.03], [4.16, 8.52, 7.06], [12.91, 8.75, 1.05], [7.2, 8.97, 6.11], [8.04, 8.0, 2.82], [1.07, 7.41, 1.62], [14.17, 1.99, 5.27], [10.65, 14.69, 10.22]], "Te": [[4.57, 3.95, 13.44], [13.12, 8.69, 6.89], [1.13, 8.41, 7.15], [11.12, 3.68, 4.81], [11.94, 8.13, 3.32], [4.01, 7.39, 4.5], [13.4, 3.06, 1.23], [8.08, 5.53, 7.94], [14.76, 9.98, 11.82], [12.18, 0.87, 13.78], [14.48, 13.05, 3.65], [9.69, 6.12, 2.15], [6.09, 4.66, 2.75], [14.12, 5.56, 6.97], [6.77, 9.72, 0.27], [6.71, 1.6, 14.49], [12.44, 4.59, 12.24], [5.71, 4.44, 10.94], [8.67, 8.07, 11.95], [14.54, 11.7, 13.97], [2.25, 1.12, 10.64], [10.28, 11.67, 2.81], [4.14, 11.39, 2.93], [13.23, 13.37, 7.62], [1.46, 1.81, 14.67], [7.24, 4.29, 0.02], [1.77, 10.47, 4.01], [2.64, 14.68, 6.42], [10.58, 7.24, 13.72], [3.7, 2.33, 5.66]]}}, "density": {"method": "The volume that VASP's r²SCAN+rVV10 gave after the learned potential's quench.", "known_error": "It was about 4% under the measured density in 32 chalcogenide glasses and films.", "g_per_cm3": 4.78}, "thermal_conductivity": {"method": "Calculated by the harmonic theory of Allen and Feldman, in r²SCAN+rVV10 without spin, by our plane-wave PAW DFT code. That relaxed the cell's atoms again at its volume, to 0.003 eV/Å, and found its force constants by perturbation theory, at 300 eV and Γ. They were interpolated to 4×4×4 wavevectors, with the long-ranged forces of the Born charges. A mode's diffusivity sums its couplings to the others by the heat flux, and we gave that sum's delta function a Gaussian's standard deviation of 0.31 meV, which is four spacings of the lower half of the modes. The modes have Bose–Einstein statistics, and the structure is frozen at every temperature. Anharmonicity, the long free paths of sound waves, any electrons' heat and a film's interfaces are left out.", "known_error": "It usually reads low, and it failed its check on changes. For about 35 chalcogenide glasses and films at room temperature, it gave a median of about 0.75 of the measured value, and 0.6 to 1.15 for eight in ten. Most bulk selenides read about 0.7, as did Ge₂Sb₂Te₅, the best-measured film, while one laboratory's films and two Te-rich glasses mostly read high. It followed the changes among bulk Ge–Ga–Se glasses, but among like tellurides it did worse than assuming none. Other temperatures are unchecked, and many such glasses soften or crystallise below 600 K.", "at_300_k_w_per_m_k": 0.124, "along_x_y_and_z_at_300_k_w_per_m_k": [0.115, 0.112, 0.146], "by_temperature_w_per_m_k": {"100 K": 0.117, "150 K": 0.121, "200 K": 0.123, "250 K": 0.124, "300 K": 0.124, "400 K": 0.125, "500 K": 0.125, "600 K": 0.125}}, "dielectric_response": {"method": "Perturbation theory in r²SCAN+rVV10 by our DFT code, on one shifted k-point, with the ions' part from the harmonic modes at Γ. One soft mode can dominate that part in a cell.", "known_error": "These weren't checked against measurements, and defect levels in a quenched cell's gap can inflate them. In 99 chalcogenide cells the electronic constant was a median 6% above that of a method in VASP, and the static one 9%. In this cell, the program warned that the k-points may be too few for this response.", "electronic_dielectric_constant": 11.9, "static_dielectric_constant": 20.4, "mean_born_charges_e": {"As": 1.87, "Se": -0.81, "Te": 1.0}}, "run_times": ["r²SCAN+rVV10 relaxation, perturbation theory with a field and Allen–Feldman sums in our DFT code (100 atoms): 2,911 s on 16 vCPUs (AMD EPYC)."]}